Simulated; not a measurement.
{"step": "H2* + Br* → HBr* + H*", "face": "C54-TiSi₂(131)", "about": "Part of a network of reactions for the thermal atomic layer deposition of TiSi2 on itself. The slab was cut from the crystal at rev-vdW-DF2's lattice (a = 4.805, b = 8.267, c = 8.541 Å), and is 7.5 Å thick, with its lowest 50% of atoms held and Si and Ti outermost. In rev-vdW-DF2 its surface energy is 10% above that of the lowest face that was tried, (111), at chemical potentials midway between those of the film's equilibria with its two neighbouring solids. In rev-vdW-DF2's tests of this slab with Cl, CO and an adatom, a finer k-mesh than the energies' moved an energy of adsorption by up to 0.01 eV (0.8%), a wider cell (where the site was the same) by 0.008 eV (0.5%), and more held layers by 0.01 eV (0.7%), where the percentages are of those energies' mean size. By rev-vdW-DF2's static energies this ending would take up more Si even at the film's Si-poor limit, so a lone fragment here binds to a face that would probably be partly covered. The film is taken to be this form of the crystal, though it may grow in another, or be amorphous.", "method": "Plane-wave PAW DFT in our DFT code. rev-vdW-DF2 made the structures and vibrations, from starts that learned potentials proposed, and r²SCAN+rVV10, optB88-vdW and RPBE are single points on those structures. optB88-vdW is close kin to rev-vdW-DF2, so their agreement shows little, and RPBE has no dispersion, so it binds large fragments too weakly. A star marks what is adsorbed. Each fragment is alone in its cell on a clean face, where a film that grows is crowded and rough. Energies are electronic, with no zero-point energy unless they say so. The slab is Ti24Si48, with its lowest 36 atoms held, in a cell of 1.11 nm² by 25 Å, with a dipole correction. Its k-mesh is 2×2 shifted for structures and 3×3 shifted for energies, which are extrapolated from a Gaussian smearing of 0.2 eV. Each energy had a search for lower electronic states. rev-vdW-DF2's also tested for a magnet, and the other methods have spin only where it found one. Wavenumbers are with the slab held still, so by the reduced mass the stretch of a bond to one of its atoms is too low, by up to about half where that atom is much the lighter. Reactants and products are each at their lowest found, and apart, from runs that aren't among those timed here. For a metal complex that any cycle doses, a whole silane, H2, O2, O3 and N2O, that is only among the forms in which it lands from the gas. Atoms count as bonded within 1.22 times the sum of their covalent radii plus 0.1 Å, and hollows of different stacking aren't told apart.", "search": "The learned potential PET-MAD began 18 scans and 40 guesses with the bonds half made, and refined the lowest, which it also tried at 24 other places. Another learned potential climbed from 32 copies of the lowest tops. DFT tried 2 of the lowest paths, and a lower one may exist. Moves between sites and conformers are taken to be faster than the step. One calculator jumped between all these structures, which is the likely cause of any warning on its trajectory's energy.", "known_errors": ["Against 15 barriers of small molecules on Ru, Rh, Ir and NiAl, derived from measurements (three are those of functionals that match molecular beams, one of them RPBE), the mean absolute error was 0.41 eV (46% of the mean size) in rev-vdW-DF2, 0.50 (55%) in r²SCAN+rVV10, 0.35 (39%) in optB88-vdW and 0.16 (18%) in RPBE. On average rev-vdW-DF2 put the 7 from the gas 0.56 eV (77%) too low, the 5 splittings on the surface 0.29 eV (31%) too low and the 3 recombinations 0.28 eV (22%) too high. In rev-vdW-DF2, 29 differences between them of over 0.2 eV (0.87 on average) were 58% off, and 86% had the right sign. So rev-vdW-DF2 missed our pass mark (0.2 eV and 25%, with differences under 50% off and 85% right in sign). RPBE met it. Trends between faces are barely tested. No measured case had a halogen, a precursor or a large ligand, or was on Mo or a silicide.", "A random 162 steps were searched again on PET-MAD alone, about three times as hard and from another seed. In rev-vdW-DF2 its top was over 0.1 eV lower (about 14% of a typical barrier) in 24, and that much higher in 11. Only 10 of the lower ones were converged saddles that lead to the products, and those were at most 0.5 eV lower.", "As a test of the program alone, VASP made r²SCAN+rVV10 single points on the same structures for 1099 steps of smaller fragments without spin. Its barriers differed from our DFT code's by a mean 0.004 eV (0.6% of their mean size), and by at most 0.03."], "outcome": "The top is a saddle that was converged on DFT's forces, with a negative curvature along its mode. DFT relaxations from its two sides gave the structures before and after it. Those could stop at 0.05 eV/Å, so either may be a shelf and no true minimum. It's the highest point of a path of several stages, not all of which DFT followed.", "top_above_the_reactants_eV": {"rev-vdW-DF2": 1.66, "r²SCAN+rVV10": 1.72, "optB88-vdW": 1.74, "RPBE": 1.66, "range": "0.08 eV, 5% of their mean size (0.08 eV without RPBE)"}, "reaction_energy_eV": {"rev-vdW-DF2": 1.56, "r²SCAN+rVV10": 1.61, "optB88-vdW": 1.64, "RPBE": 1.55, "range": "0.09 eV, 6% of their mean size (0.08 eV without RPBE)", "signs": "agree"}, "rates": {"about": "By transition-state theory, at kT/h over the highest in free energy of the top and the two sides, with no tunnelling, diffusion or count of equivalent paths. Where two fragments meet, a constant is per site, and is to be multiplied by both coverages. The adsorbate's atoms vibrate harmonically on a rigid slab, with imaginary modes and those under 50 cm⁻¹ raised to that, which understates the entropy of what is loosely bound.", "°C": [200, 300, 400], "forward": {"rev-vdW-DF2_zero_point_change_to_the_top_eV": -0.05, "rev-vdW-DF2_prefactor_over_the_top_at_300_°C_per_s": "2.6e+12", "log10_rate_constant_per_s": {"rev-vdW-DF2": [-4.7, -1.7, 0.4], "r²SCAN+rVV10": [-5.3, -2.2, 0.0], "optB88-vdW": [-5.6, -2.5, -0.3], "RPBE": [-4.7, -1.7, 0.4], "range": [0.9, 0.8, 0.7], "range_without_RPBE": [0.9, 0.8, 0.7]}}, "backward": {"rev-vdW-DF2_zero_point_change_to_the_top_eV": -0.02, "rev-vdW-DF2_prefactor_over_the_top_at_300_°C_per_s": "6.5e+12", "log10_rate_constant_per_s": {"rev-vdW-DF2": [12.0, 12.2, 12.3], "r²SCAN+rVV10": [11.9, 12.1, 12.2], "optB88-vdW": [11.9, 12.1, 12.2], "RPBE": [11.8, 12.0, 12.1], "range": [0.2, 0.2, 0.2], "range_without_RPBE": [0.1, 0.1, 0.1]}}}, "in_rev-vdW-DF2": {"apart": {"H2*": "H to 1 Ti (×2)", "Br*": "Br to 1 Ti", "HBr*": "Br to 1 Ti", "H*": "H to 2 Ti"}, "along_the_path": {"before": {"eV_against_the_top_on_the_structures_mesh": -0.9, "parting_H1–H2_Å": 0.79, "forming_H1–Br3_Å": 2.42, "bonded": "H to 1 Ti (×2); Br to 1 Ti"}, "top": {"eV_against_the_top_on_the_structures_mesh": 0.0, "parting_H1–H2_Å": 1.9, "forming_H1–Br3_Å": 1.46, "bonded": "H to 2 Ti; Br to 1 Ti"}, "after": {"eV_against_the_top_on_the_structures_mesh": -0.06, "parting_H1–H2_Å": 2.75, "forming_H1–Br3_Å": 1.45, "bonded": "H to 2 Ti; Br to 1 Ti"}}, "at_the_top": {"bonds_to_the_slab_Å": {"H2–Ti(s)": [1.89, 1.91], "Br3–Ti(s)": [2.79]}, "own_bonds_Å": {"H1–Br3": 1.46}, "bader_charge_e": -0.5, "bader_charges_e": {"H1": 0.17, "H2": -0.51, "Br3": -0.17}, "work_function_eV": {"clean": 4.38, "with_it": 4.13}, "d_band_centre_of_the_bonded_atoms_when_clean_eV": 1.09, "largest_move_of_a_slab_atom_Å": 0.15, "wavenumbers_cm-1": "385i 30 46 91 188 493 978 1233 2268", "structure_Å": "H1 0.00 0.00 2.51; H2 -0.34 -0.80 0.82; Br3 -0.22 1.43 2.72; Ti(s) 0.43 -1.88 -0.53; Ti(s) -0.42 0.91 -0.02"}}, "run_times": ["a search for a fragment's poses with the learned potential PET-MAD (74 atoms): 267 s on 16 vCPUs (Intel Xeon).", "a search for a step's saddles with the learned potential PET-MAD (75 atoms): 1,654 s on 16 vCPUs (AMD EPYC).", "rev-vdW-DF2 search for a saddle and its ends in our DFT code, with the learned potential PET-MAD choosing the steps, 2 runs (75 atoms): 111 to 1,324 s each on 16 vCPUs (AMD EPYC).", "rev-vdW-DF2 relaxation of a slab in our DFT code (72 atoms): 31 s on 16 vCPUs (AMD EPYC).", "rev-vdW-DF2 single point on a slab in our DFT code, with a search for lower electronic states, 3 runs (72 to 75 atoms): 14 to 621 s each on 16 vCPUs (AMD EPYC, Intel Xeon).", "r²SCAN+rVV10 single point on a slab in our DFT code, with a search for lower electronic states, 2 runs (72 to 75 atoms): 81 to 104 s each on 16 vCPUs (AMD EPYC).", "optB88-vdW single point on a slab in our DFT code, with a search for lower electronic states, 2 runs (72 to 75 atoms): 31 to 192 s each on 16 vCPUs (AMD EPYC, Intel Xeon).", "RPBE single point on a slab in our DFT code, with a search for lower electronic states, 2 runs (72 to 75 atoms): 23 to 40 s each on 16 vCPUs (AMD EPYC, Intel Xeon).", "searches for saddles and their ends with a learned potential, and not DFT (75 atoms): 32 s on one shared H100.", "rev-vdW-DF2 force constants of an adsorbate by finite differences in our DFT code (75 atoms): 300 s on 16 vCPUs (Intel Xeon)."]}